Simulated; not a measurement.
{"formula": "ZnFeSiO4·H2O", "space_group": "Cc", "property": "refractive index and optical absorption", "method": {"name": "r²SCAN+U by independent particles, moved to HSE06's gap, without excitons, local fields, phonons or spin–orbit coupling", "program": "dft", "known_error": "We have no test on magnets, and in our tests on 54 other crystals with direct gaps over 1.2 eV, it missed the refractive index measured below the gap by 3% on average."}, "notes": ["In a magnet one shift for all transitions is crude, and those within an ion's own shell, which colour many such crystals, are missing.", "The onsets share the error of HSE06's gap. In our tests on 44 magnetic insulators of 3d metals, HSE06 missed the measured gap, mostly an edge of absorption, by 0.7 eV on average, and was usually too wide.", "The remaining notes are on the crystal's structure and ground state.", "In our tests on oxides, the gap in r²SCAN with a U missed measured ones by 0.5 eV on average, and was about as often too wide as too narrow.", "r²SCAN+U can choose the wrong magnetic order, or give one to a crystal that really has none."], "caution": "Some of these results are doubtful; see the notes after them.", "structure": {"cell": {"a": 5.001, "b": 15.533, "c": 5.168, "beta": 105.56}, "sites": [["Zn", "4a", 0, 0.2484, 0], ["Fe", "4a", 0.1633, 0.4373, 0.377], ["H", "4a", 0.2024, 0.0154, 0.1106], ["H", "4a", 0.3892, 0.0837, 0.3006], ["Si", "4a", 0.5, 0.363, 0.987], ["O", "4a", 0.3416, 0.1403, 0.5655], ["O", "4a", 0.3845, 0.3543, 0.6587], ["O", "4a", 0.3926, 0.0398, 0.1609], ["O", "4a", 0.3898, 0.279, 0.1195], ["O", "4a", 0.3967, 0.4522, 0.0912]], "relaxed_in": "r²SCAN+U (U = 2.5 eV on Fe)", "starting_structure": "a calculated one from the Open Quantum Materials Database"}, "values": {"refractive_index_at_long_wavelengths": 1.74, "electronic_permittivity": 3.04, "refractive_index_at_589_nm": 1.77, "birefringence_at_long_wavelengths": 0.009, "birefringence_at_589_nm": 0.01, "abbe_number": 46, "onset_of_direct_absorption_at_1_per_μm_eV": 4.13, "onset_above_band_gap_eV": 1.16, "onset_of_direct_absorption_at_10_per_μm_eV": 5.74, "direct_absorption_at_589_nm_per_μm": 0, "efficiency_of_an_ideal_solar_cell_0.5_μm_thick_by_direct_absorption_percent": 0.2}, "ground_state": {"method": "r²SCAN+U", "program": "dft", "energy_above_hull_meV_per_atom": 17, "magnetic_order": "antiferromagnetic"}, "notes_on_the_results": {"notes": ["Every transition is moved up by 0.62 eV, which makes the least direct gap 2.97 eV, as in HSE06. That is also its band gap.", "The transition across r²SCAN+U's least direct gap is weak: its Kane energy 2|p|²/m is 0.01 eV, as a mean over polarisations. The first transition at that point whose mean Kane energy is 1 eV or more lies 2.45 eV higher.", "Direct absorption that is under 1 per μm, but can still matter in a thick piece, begins at the least direct gap of 2.97 eV.", "Some polarisation reaches 1 per μm at 4.02 eV, but from 4.43 to 4.78 eV none does, and only at 5.08 eV do they all. The first polarisation lies at 14° from c and the last at 25° from b, 71° apart. In between, the strongest absorption falls back to 0.23 per μm, at 4.52 eV.", "Sunlight (AM1.5G) offers 2.0 mA/cm² above the band gap of 2.97 eV, of which a film 500 nm thick on a mirror, with no reflection at its front, absorbs 0.1. With only the radiative loss of a perfect absorber with that gap, a film's efficiency would be 0.2%.", "A weaker band lies below the main absorption, and the onset at 1 per μm may be either's."]}, "run_times": {"this_property": ["HSE06 single point with band energies (40 atoms, 20 k-points, bands at 6 k-points, spin-polarised): 4.4 min on 16 vCPUs (Intel Xeon).", "r²SCAN+U single point with independent-particle optics (40 atoms, 120 k-points, 60-point k-mesh for the optics, 244 bands, k·p interpolation between the k-points, spin-polarised): 5.6 min on 16 vCPUs (Intel Xeon).", "r²SCAN+U single point with independent-particle optics (40 atoms, 120 k-points, 1 k-point for the optics, 72 empty bands, spin-polarised): 14 min on 16 vCPUs (Intel Xeon).", "Together these used 6.3 vCPU-hours."]}}